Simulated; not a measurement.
{"formula": "AgCu2F8", "space_group": "I222", "property": "phonon spectrum", "method": {"name": "harmonic phonons by finite displacements in r²SCAN", "program": "Our DFT code for the forces and phonopy 4.13 for the interpolation, with our own scripts for the force constants and sums", "known_error": "In our tests of r²SCAN, 11 of 136 crystals with a measured structure had an imaginary mode, and in 7 crystals whose lowest mode was at 20i to 73i cm⁻¹, VASP's lay within 9 cm⁻¹ of it."}, "notes": ["The force constants are from frozen waves at 5 distinct wavevectors, on a superlattice that is at least 10 Å across.", "The LO–TO splitting is from Born charges and ε∞ found by perturbation theory in our DFT code with PBEsol+U, on the crystal as relaxed in PBEsol+U, with a U of 5 eV on Ag, so the longitudinal modes and the highest frequency are less sure than the rest.", "The optical frequencies at Γ are without the shift of the longitudinal modes.", "The zone's boundary is listed only where a wave doubles the cell.", "The dispersion's lines are in the reciprocal axes of the conventional cell, and run from Γ up to the wave that doubles the primitive cell. A point with * is interpolated, which is least sure for the lowest branches, and can make a real mode imaginary. At ζ = 0 the longitudinal modes have their shift for that direction.", "A negative frequency is an imaginary one.", "Wavevectors q are in the reciprocal axes of the conventional cell.", "The remaining notes are on the crystal's structure and ground state.", "r²SCAN can choose the wrong magnetic order, or give one to a crystal that really has none."], "caution": "Some of these results are doubtful; see the notes after them.", "values": {"has_imaginary_modes": true, "most_imaginary_frequency_cm-1": -98, "most_imaginary_at": "Γ", "highest_frequency_cm-1": 672, "optical_frequencies_at_gamma_cm-1": [-98, 59, 75, 93, 133, 138, 142, 143, 150, 170, 181, 192, 260, 274, 278, 281, 285, 303, 313, 314, 315, 334, 492, 500, 540, 546, 622, 638, 640, 642], "highest_longitudinal_frequency_at_gamma_cm-1": 665, "frequencies_at_zone_boundary_cm-1": {"q = (0, 0, 1)": [-91, 22, 29, 31, 48, 88, 100, 104, 106, 142, 147, 167, 173, 178, 211, 261, 274, 281, 288, 294, 300, 305, 310, 322, 333, 468, 495, 535, 553, 629, 642, 646, 672], "q = (1/2, 0, 1/2)": [-69, 51, 64, 69, 74, 92, 106, 113, 122, 124, 138, 158, 171, 179, 202, 237, 276, 279, 282, 287, 300, 314, 324, 333, 335, 488, 501, 536, 546, 634, 638, 641, 656], "q = (0, 1/2, 1/2)": [-67, 24, 64, 78, 84, 95, 102, 113, 116, 129, 141, 167, 174, 186, 197, 258, 261, 278, 289, 289, 301, 309, 317, 321, 340, 484, 496, 541, 546, 632, 638, 642, 658], "q = (1/2, 1/2, 0)": [-43, 52, 59, 65, 78, 81, 99, 117, 118, 140, 155, 170, 173, 188, 202, 226, 273, 288, 290, 294, 296, 304, 320, 327, 329, 489, 502, 534, 546, 633, 640, 643, 649]}, "dispersion_cm-1": {"(ζ, 0, 0)": {"ζ = 0": [-98, 0, 0, 0, 59, 75, 93, 138, 142, 143, 145, 150, 181, 181, 192, 260, 274, 278, 281, 288, 303, 313, 314, 315, 344, 497, 500, 540, 546, 638, 640, 641, 642], "ζ = 1/2*": [-69, 48, 67, 71, 77, 88, 107, 113, 119, 127, 137, 158, 169, 191, 191, 238, 278, 279, 283, 285, 299, 315, 326, 332, 335, 485, 504, 535, 547, 633, 640, 646, 651], "ζ = 1": [-91, 22, 29, 31, 48, 88, 100, 104, 106, 142, 147, 167, 173, 178, 211, 261, 274, 281, 288, 294, 300, 305, 310, 322, 333, 468, 495, 535, 553, 629, 642, 646, 672]}, "(0, ζ, 0)": {"ζ = 0": [-71, 0, 0, 0, 66, 75, 93, 133, 138, 142, 148, 149, 170, 181, 196, 260, 278, 281, 285, 298, 303, 313, 314, 315, 334, 492, 502, 540, 546, 622, 638, 642, 651], "ζ = 1/2*": [-62, 25, 65, 79, 82, 93, 105, 112, 115, 126, 144, 167, 180, 182, 194, 258, 261, 286, 287, 289, 301, 310, 314, 324, 339, 477, 501, 539, 548, 630, 644, 644, 652], "ζ = 1": [-91, 22, 29, 31, 48, 88, 100, 104, 106, 142, 147, 167, 173, 178, 211, 261, 274, 281, 288, 294, 300, 305, 310, 322, 333, 468, 495, 535, 553, 629, 642, 646, 672]}, "(0, 0, ζ)": {"ζ = 0": [-98, 0, 0, 0, 59, 75, 93, 133, 142, 143, 146, 149, 170, 182, 192, 261, 274, 278, 284, 285, 303, 313, 314, 317, 334, 492, 500, 540, 547, 622, 638, 640, 665], "ζ = 1/2*": [-95, 7, 20, 38, 59, 81, 89, 113, 127, 144, 144, 166, 166, 181, 205, 262, 277, 277, 283, 289, 304, 308, 312, 320, 334, 476, 501, 537, 551, 633, 634, 643, 668], "ζ = 1": [-91, 22, 29, 31, 48, 88, 100, 104, 106, 142, 147, 167, 173, 178, 211, 261, 274, 281, 288, 294, 300, 305, 310, 322, 333, 468, 495, 535, 553, 629, 642, 646, 672]}}, "density_of_states": {"bin_width_cm-1": 40, "percent_of_modes": [3, 9, 10, 9, 10, 3, 7, 16, 7, 0, 0, 0, 6, 6, 0, 5, 7], "percent_imaginary": 3.2}, "mean_frequency_cm-1": null, "zero_point_energy_meV_per_atom": null, "vibrational_entropy_J_per_K_mol_atoms": null, "isochoric_heat_capacity_J_per_K_mol_atoms": null}, "structure": {"cell": {"a": 5.2, "b": 5.205, "c": 10.534}, "sites": [["Ag", "2a", 0, 0, 0], ["Cu", "4j", 0, 0.5, 0.2707], ["F", "8k", 0.1743, 0.3301, 0.8447], ["F", "8k", 0.1858, 0.3451, 0.6111]], "relaxed_in": "r²SCAN", "starting_structure": "a calculated one from the Alexandria database"}, "ground_state": {"method": "r²SCAN", "program": "our DFT code", "energy_above_hull_meV_per_atom": 132, "magnetic_order": "ferromagnetic", "kind_of_order_is_decided_in_this_method": false}, "notes_on_the_results": {"notes": ["There are imaginary modes at 5 of the 5 wavevectors that were calculated. The lowest calculated mode is 98i cm⁻¹ at Γ. It has 59% of its kinetic energy on Ag, 30% on F and 10% on Cu, and moves the atoms mostly along b. Ag moves furthest. So the crystal would distort at 0 K, unless zero-point motion prevents it. Heat can make such a structure stable, which harmonic phonons can't show.", "The sums over the modes don't count as values, since they need every mode to be real. With every imaginary mode, which is 3.2% of all, taken as a real one of the same size, the sums over the zone give a mean frequency of 282 cm⁻¹, a zero-point energy of 52.5 meV per atom, and at 298 K an entropy of 26.7 and a heat capacity of 20.7 J/(K·mol of atoms). The lowest gap in the spectrum runs from 211 to 226 cm⁻¹.", "The forces are those of its calculated ferromagnetic order at 0 K.", "The remaining notes are on the crystal's structure and ground state.", "The crystal's relaxation began in space group I422 with 11 atoms in the primitive cell, and didn't keep that symmetry.", "Another structure of this formula, one built by analogy with a form of AgAu₂F₈, in space group P2_1/c, lies 25 meV per atom below the crystal.", "The magnetic order is undecided, since the lowest states are too close to rank with confidence.", "The gap depends on the order: in r²SCAN and on the same k-points, another state, with opposed spins and no net moment, has a gap that is 0.11 eV wider.", "Without a U, the gap in r²SCAN of a compound with moments on an open d shell can be several times too narrow."]}, "run_times": {"this_property": ["Our DFT code, r²SCAN single point, 79 runs (spin-polarised): from 18 s (11 atoms, 384 k-points) to 4.4 min (22 atoms, 192 k-points) on 16 vCPUs (Intel Xeon), summing to 1.8 h.", "Our DFT code, PBEsol+U single point, 5 runs (spin-polarised): from 18 s to 54 s (both of those: 22 atoms, 36 k-points) on 4 vCPUs, summing to 2.4 min.", "Our DFT code, PBEsol+U single point (22 atoms, 128 k-points, spin-polarised): 25 s on 16 vCPUs (Intel Xeon).", "Our DFT code, PBEsol+U search for the lowest filling of the orbitals, 2 runs (22 atoms, 8 k-points, spin-polarised, light settings): 23 to 24 s each on 4 vCPUs (Intel Xeon).", "Our DFT code, PBEsol+U relaxation, 2 runs (22 atoms, spin-polarised): 30 s (64 k-points, 10 steps) and 51 s (144 k-points, 2 steps) on 16 vCPUs (Intel Xeon).", "Our DFT code, PBEsol+U single point with band energies (11 atoms, 245 k-points, bands at 134 k-points, spin-polarised): 15 s on 16 vCPUs (Intel Xeon).", "Our DFT code, PBEsol+U single point with band energies (11 atoms, 245 k-points, bands at 4 k-points, spin-polarised): 24 s on 4 vCPUs (Intel Xeon).", "Our DFT code, PBEsol+U DFPT permittivity and Born charges with their ground state (11 atoms, 245 k-points, further k-points of its own for the field's response, spin-polarised): 3.3 min on 16 vCPUs (Intel Xeon).", "phonopy, phonon spectrum and thermal properties from given force constants (11 atoms): 13 s on 4 vCPUs (Intel Xeon).", "phonopy, phonon density of states from given force constants (11 atoms): 7 s on 4 vCPUs (Intel Xeon).", "phonopy, phonon dispersion from given force constants (11 atoms): 2 s on 4 vCPUs (Intel Xeon).", "Together these used 30 vCPU-hours."]}}